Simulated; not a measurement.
{"formula": "SnS2", "space_group": "R-3m", "property": "Mössbauer parameters", "of": {"nucleus": "119Sn"}, "method": {"name": "r²SCAN+rVV10", "program": "dft", "known_error": "In our tests its isomer shifts missed 27 measured ones by 0.12 mm/s on average, and its splittings were typically a quarter off, and too large for tin(II)."}, "notes": ["The parameters are for atoms at rest. Velocities are for the γ ray of 23.87 keV. The splitting has the sign of eQVzz, for the excited level's tabulated quadrupole moment Q of −132 mb (Stone, IAEA, INDC(NDS)-0833, 2021).", "The isomer shift is against CaSnO₃ or SnO₂, from the density at the nucleus by a straight line that is fitted to the measured shifts of 27 sites. How well it ranks similar crystals hasn't been tested.", "Spin–orbit coupling is left out, which can move the gradients at and beside Sn. In our tests it moved some heavy elements' by next to nothing, and Bi's in Bi₂Se₃ by over half.", "The remaining notes are on the crystal's structure and ground state.", "A crystal with this formula and space group has been made, but this one began from another, predicted structure, and needn't have the same arrangement of atoms.", "The gap in r²SCAN+rVV10 is typically 20 to 30% too narrow, by our tests."], "structure": {"cell": {"a": 3.651, "c": 20.068}, "sites": [["Sn", "3a", 0, 0, 0], ["S", "6c", 0, 0, 0.4065]], "relaxed_in": "r²SCAN+rVV10", "starting_structure": "a calculated one from the Open Quantum Materials Database"}, "values": {"sites": {"Sn": {"isomer_shift_mm_per_s": 1.07, "quadrupole_splitting_mm_per_s": -0.07, "Vzz_1e21_V_per_m2": 0.83, "asymmetry": 0, "Vzz_axis": "along c"}}}, "ground_state": {"method": "r²SCAN+rVV10", "program": "dft", "energy_above_hull_meV_per_atom": 26, "magnetic_order": "none"}, "notes_on_the_results": {"notes": ["By Löwdin's projections, Sn's valence shell holds 1.16 s and 1.99 p electrons, of which the p orbital along the axis of Vzz holds 0.66 electrons, and the two across it 0.67 each on average. These counts move charge from anions to cations, so they compare only between sites with like neighbours, and to about 0.03 electron. In our tests an imbalance of under 0.2 electron followed the gradient poorly. In a few test crystals an s electron was worth about +3.6 mm/s of shift, and a p electron −0.4.", "The remaining notes are on the crystal's structure and ground state.", "The crystal lies 26 meV per atom above another structure of this formula, a measured one (COD 7038079) in space group P-3m1."]}, "run_times": {"this_property": ["r²SCAN+rVV10 single point with electric field gradients (3 atoms, 500 k-points): 5 s on 4 vCPUs (AMD EPYC).", "r²SCAN+rVV10 single point (3 atoms, 500 k-points): 4 s on 4 vCPUs (AMD EPYC).", "Together these used 36 vCPU-seconds."]}}